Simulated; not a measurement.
{"material": "amorphous TiO₂", "defect": "interstitial Al", "method": "These results are calculated by density functional theory, in the hybrid HSE06 unless a key names another functional. The film is modelled by 6 periodic cells, with no surface, which were chosen from 8 for a low energy and a wide gap. First the learned potential PET-MAD-S 1.6 quenched them from the melt at about 50 K/ps, with springs to keep hot anions from pairing. r²SCAN then aged each by keeping whichever of over 100 local disturbances lowered it, and r²SCAN+rVV10 relaxed it to zero stress. Plain r²SCAN then relaxed its atoms once more. Each site is a random hollow of a cell. The film only relaxes about the defect, and isn't melted or annealed with it, so an impurity that was there during growth may be bonded otherwise. The search can move the defect by a bond or more, and to another place at each charge. Our plane-wave PAW DFT code relaxed each charge at fixed volume and spin, first in r²SCAN (500 eV) from distorted starts and from the neighbouring charges' structures, and then in HSE06 (450 eV) from the best of those, at Γ. Spin–orbit coupling and zero-point motion are left out. Charged cells have Kumagai and Oba's correction, and vertical levels that of Gake et al., both in our own code, with the film's dielectric constants from perturbation theory in r²SCAN, at Γ in one to three of its cells.", "known_error": "In our tests, mostly on vacancies, H and main-group guests in oxides and nitrides, a site's thermodynamic level in HSE06 moved by 0.05 eV in VASP at the same structures (root mean square), by 0.2 in a cell four times as large, and by 0.2 with 60% more starts, which moved a mean of six sites by 0.1. Most hardly moved, and a few by 1 eV or more. Those starts moved HSE06's vertical levels by 0.4 eV, and formation energies in both HSE06 and r²SCAN by 0.2, apart from two sites in Si₃N₄. Where we compared them, HSE06's gaps of such cells lay from about 1.5 eV under measured ones (SiO₂ and AlN) to about 1 over (Nb₂O₅), so whether a level near an edge is in a real film's gap isn't settled.", "check_against_measurements": "In HSE06, eleven vertical levels in amorphous oxides were 0.9 eV from measured absorption, photoemission and detrapping energies (root mean square), which misses our bar of 0.6, though an absorption also has the attraction that these leave out. The error in a change was 1.2 eV, against 2.1 for predicting none. HSE06's thermodynamic levels in two silicate glasses failed against redox potentials in melts: under 80% of pairs were in order, and changes were worse than predicting none. A melt compensates each charge and these cells don't, and the errors follow the defect's charge, by about 1 eV for each unit.", "definitions": "A level is the Fermi level at which two relaxed charges are equal in energy, whatever barrier lies between them. A vertical level keeps the atoms of its first charge, and has no attraction between electron and hole. Each method's edges are its own highest filled and lowest empty levels of the same cell with nothing added. They can be tail states, and they and the film's own traps can lie on the miscoordinated atoms that a fast quench leaves. U is the level at which a charge gains an electron less that at which it loses one. It is given only at sites where every carrier is on or beside the defect, and the spin on the Al changes in both steps with no bond between anions made or broken, so its mean needn't be the difference of the mean levels. A carrier counts as spread if under about half of it lies in a sphere of 15 atoms' volume. So small a cell can't hold a shallow, hydrogen-like state. A state with no unpaired electron is spin-restricted. Each method has its own state of each charge, which is the lowest that it found, except that one with a spread carrier has to be 0.7 eV lower to count, and one with a carrier trapped elsewhere 0.5 eV. Charges that weren't tried can be lower, as the film itself can trap further carriers. A bond is any contact within 0.45 Å of the covalent radii's sum that no third atom bridges at over 80°. Formation energies have the Fermi level at the method's own valence edge, and exchange atoms with fcc Al. They leave out what the glass itself gained, where undoing the defect shows a gain. If the Al held all the change, its formal valence would be the charge. An atom's spin or share is that in its Voronoi cell.", "charges_tried": ["+3", "+2", "+1"], "site": "3 of 6", "place_angstrom": [9.15, 4.54, 4.33], "the_host_cells_atoms_by_number_of_bonds_in_r2scan": {"O": {"2": 15, "3": 51, "4": 6}, "Ti": {"5": 11, "6": 23, "7": 2}}, "structure_before_relaxing_made_from_the_r2scan_host": {"lattice_angstrom": [[10.487, 0.106, 0.014], [0.114, 10.981, 0.241], [0.017, 0.239, 10.713]], "positions_angstrom": {"O1": [6.76, 10.45, 10.22], "O2": [5.53, 4.83, 2.28], "O3": [4.77, 5.55, 10.15], "O4": [4.25, 8.07, 8.54], "O5": [6.57, 1.28, 1.33], "O6": [2.35, 3.66, 6.35], "O7": [2.44, 10.53, 4.53], "O8": [7.01, 5.62, 9.1], "O9": [0.89, 9.74, 0.11], "O10": [2.96, 9.18, 2.09], "O11": [5.14, 6.14, 7.32], "O12": [2.54, 11.28, 7.85], "O13": [1.26, 11.02, 2.43], "O14": [10.51, 5.24, 1.99], "O15": [5.25, 8.4, 5.93], "O16": [8.03, 5.24, 6.68], "O17": [10.33, 3.77, 10.89], "O18": [1.51, 1.32, -0.18], "O19": [10.34, 4.93, 7.31], "O20": [3.52, 6.74, 1.22], "O21": [10.3, 7.32, 6.8], "O22": [0.78, 2.41, 7.95], "O23": [7.03, 9.34, 4.1], "O24": [3.74, 6.77, 4.85], "O25": [6.07, 3.58, 7.82], "O26": [4.7, 3.18, 0.64], "O27": [0.74, 2.7, 3.22], "O28": [9.84, 6.08, 9.46], "O29": [2.83, 9.12, 6.83], "O30": [0.33, 7.08, 0.6], "O31": [8.21, 10.33, 1.95], "O32": [8.21, 3.77, 2.57], "O33": [4.35, 1.87, 6.59], "O34": [9.52, 1.55, 1.7], "O35": [2.28, 6.34, 6.64], "O36": [9.49, 0.78, 10.05], "O37": [1.32, 7.17, 3.48], "O38": [3.7, 0.89, 0.93], "O39": [1.83, 5.41, 9.43], "O40": [3.73, 10.24, 10.18], "O41": [3.15, 4.97, 3.31], "O42": [10.23, 10.97, 6.58], "O43": [1.46, 1.49, 5.5], "O44": [0.58, 9.13, 5.17], "O45": [6.75, 1.93, 5.93], "O46": [3.51, 2.12, 3.72], "O47": [2.32, 4.02, 0.86], "O48": [6.95, 8.31, 8.52], "O49": [8.75, 9.08, 10.48], "O50": [0.47, 4.95, 4.96], "O51": [6.54, 6.06, 4.81], "O52": [5.69, 9.83, 1.75], "O53": [7.14, 3.56, 0.11], "O54": [5.52, 7.39, 3.0], "O55": [8.14, 7.61, 2.1], "O56": [1.34, 7.93, 8.83], "O57": [5.59, 1.83, 9.49], "O58": [9.43, 2.62, 5.8], "O59": [5.1, 4.12, 5.14], "O60": [5.49, 11.17, 4.68], "O61": [5.88, 7.73, 0.26], "O62": [5.42, 10.62, 7.65], "O63": [3.34, 3.02, 9.01], "O64": [6.24, 2.22, 3.41], "O65": [7.73, 0.83, 7.91], "O66": [9.6, 9.26, 8.29], "O67": [8.37, 7.79, 5.57], "O68": [8.86, 3.25, 8.81], "O69": [8.22, 0.63, 4.18], "O70": [10.38, 9.05, 2.5], "O71": [9.11, 6.4, 3.88], "O72": [7.87, 10.01, 6.6], "Ti73": [10.1, 7.09, 2.41], "Ti74": [6.88, 0.27, 3.06], "Ti75": [0.61, 5.41, 10.81], "Ti76": [2.98, 2.71, 10.76], "Ti77": [8.49, 1.1, 5.98], "Ti78": [5.48, 0.38, 0.22], "Ti79": [4.95, 5.67, 3.89], "Ti80": [7.42, 7.51, 3.91], "Ti81": [9.43, 6.11, 5.74], "Ti82": [3.8, 7.49, 6.71], "Ti83": [4.58, 8.16, 1.65], "Ti84": [1.9, 1.37, 3.67], "Ti85": [1.07, 6.27, 8.04], "Ti86": [3.83, 9.94, 8.34], "Ti87": [7.85, 9.9, 8.75], "Ti88": [0.51, 3.39, 6.18], "Ti89": [2.47, 10.56, 0.81], "Ti90": [1.44, 9.22, 3.44], "Ti91": [6.04, 1.59, 7.64], "Ti92": [1.59, 10.61, 6.23], "Ti93": [5.01, 2.14, 4.78], "Ti94": [0.11, 8.61, 9.93], "Ti95": [6.15, 4.94, 6.49], "Ti96": [5.8, 7.1, 9.22], "Ti97": [2.7, 2.28, 7.46], "Ti98": [3.92, 4.97, 1.14], "Ti99": [9.79, -0.08, 1.13], "Ti100": [6.17, 9.84, 5.77], "Ti101": [9.58, 9.05, 6.4], "Ti102": [9.91, 3.35, 2.09], "Ti103": [5.78, 3.96, 9.72], "Ti104": [6.61, 3.27, 1.87], "Ti105": [2.11, 5.84, 4.5], "Ti106": [8.69, 4.97, 8.52], "Ti107": [7.34, 8.94, 0.95], "Ti108": [10.29, 2.3, 9.58], "Al109": [9.15, 4.54, 4.33]}}, "gap_in_hse06_ev": 4.27, "gap_in_r2scan_ev": 3.01, "levels": [{"charges": "+3/+2", "above_valence_edge_in_hse06_ev": 3.4, "below_conduction_edge_in_hse06_ev": 0.87, "above_valence_edge_in_r2scan_ev": 2.72, "notes_on_hse06": ["Here a carrier lies mainly on the film's atoms beyond the defect's first neighbours at charge +2, in a trap that the film has anyway or that the defect made."]}, {"charges": "+2/+1", "above_valence_edge_in_hse06_ev": 3.51, "below_conduction_edge_in_hse06_ev": 0.76, "above_valence_edge_in_r2scan_ev": 2.77, "notes_on_hse06": ["Here a carrier lies mainly on the film's atoms beyond the defect's first neighbours at charge +2 and +1, in a trap that the film has anyway or that the defect made."]}], "states_in_hse06": [{"charge": "+3", "unpaired_electrons": 0, "lowest_of_the_charges_tried_at_fermi_levels": "below 3.40 eV", "formation_energy_in_r2scan_ev": -9.98, "correction_included_in_hse06_ev": 0.67, "bonds_of_the_added_Al": "O at 1.76, O at 1.77, O at 1.85, O at 1.93, O at 1.94 Å", "other_minima": [{"uncorrected_energy_over_this_in_hse06_ev": 0.52, "unpaired_electrons": 0}], "unpaired_electrons_tried_in_either_method": [0], "starts": {"HSE06": 2, "r²SCAN": 8}, "largest_force_ev_per_angstrom": 0.024, "relaxed_positions_of_atoms_that_moved_over_0.15_angstrom": {"O5": [6.7, 1.33, 1.37], "O6": [2.32, 3.8, 6.08], "O7": [2.26, 10.57, 4.5], "O9": [0.78, 9.79, 0.2], "O13": [1.94, 11.8, 2.29], "O14": [10.65, 5.3, 2.03], "O20": [3.52, 6.59, 1.35], "O21": [10.14, 7.3, 6.98], "O24": [3.72, 6.59, 4.96], "O26": [4.7, 3.14, 0.44], "O31": [8.05, 10.22, 1.98], "O32": [8.46, 3.66, 2.66], "O34": [9.73, 1.13, 1.76], "O36": [9.34, 0.86, 9.96], "O37": [1.19, 7.11, 3.62], "O38": [3.81, 0.79, 0.44], "O39": [1.79, 5.45, 9.57], "O40": [3.42, 9.95, 10.12], "O41": [3.15, 4.81, 3.46], "O44": [0.66, 9.01, 5.37], "O46": [3.65, 2.15, 3.79], "O47": [2.34, 3.77, 0.88], "O49": [8.8, 9.25, 10.63], "O50": [0.33, 4.77, 4.86], "O57": [5.81, 1.9, 9.47], "O63": [3.31, 2.96, 8.77], "O64": [6.39, 2.22, 3.43], "O67": [8.68, 7.85, 5.23], "O70": [10.48, 9.15, 2.59], "O71": [9.07, 6.03, 3.79], "O72": [7.84, 9.85, 6.63], "Ti76": [3.09, 2.64, 10.51], "Ti78": [5.66, 0.47, 0.22], "Ti84": [2.07, 1.46, 3.79], "Ti88": [0.41, 3.29, 6.28], "Ti90": [1.42, 8.93, 3.61], "Ti93": [5.2, 2.21, 4.77], "Ti97": [2.77, 2.22, 7.2], "Ti98": [3.97, 4.82, 1.09], "Ti99": [9.47, -0.37, 0.83], "Ti102": [11.07, 2.24, 1.5], "Ti103": [5.93, 3.97, 9.72], "Ti104": [6.92, 3.3, 1.95], "Ti105": [2.29, 5.32, 4.88], "Ti107": [7.18, 8.87, 0.92], "Ti108": [10.19, 2.32, 9.43], "Al109": [9.92, 4.36, 3.34]}}, {"charge": "+2", "unpaired_electrons": 1, "carriers": "some trapped elsewhere in the film", "lowest_of_the_charges_tried_at_fermi_levels": "above 3.40 eV and below 3.51 eV", "formation_energy_in_r2scan_ev": -7.27, "correction_included_in_hse06_ev": 0.43, "bonds_of_the_added_Al": "O at 1.76, O at 1.76, O at 1.85, O at 1.93, O at 1.96 Å", "atoms_with_most_spin": [{"atom": "Ti73", "spin": 0.84, "from_the_added_atom_angstrom": 2.9, "bonds": "O at 1.99, O at 1.99, O at 2.10, O at 2.12, O at 2.13, O at 2.13 Å"}], "other_minima": [{"uncorrected_energy_over_this_in_hse06_ev": 0.5, "unpaired_electrons": 1}], "unpaired_electrons_tried_in_either_method": [1], "starts": {"HSE06": 3, "r²SCAN": 15}, "largest_force_ev_per_angstrom": 0.03, "relaxed_positions_of_atoms_that_moved_over_0.15_angstrom": {"O5": [6.72, 1.32, 1.36], "O6": [2.28, 3.79, 6.12], "O7": [2.26, 10.58, 4.5], "O13": [1.96, 11.82, 2.28], "O17": [10.34, 3.62, 10.81], "O20": [3.52, 6.61, 1.31], "O21": [10.1, 7.29, 6.98], "O24": [3.75, 6.63, 4.95], "O26": [4.71, 3.14, 0.46], "O31": [8.07, 10.21, 1.99], "O32": [8.44, 3.63, 2.66], "O34": [9.75, 1.13, 1.76], "O36": [9.37, 0.84, 9.97], "O37": [1.31, 7.07, 3.72], "O38": [3.83, 0.79, 0.45], "O40": [3.43, 9.97, 10.12], "O44": [0.68, 9.02, 5.39], "O46": [3.63, 2.18, 3.8], "O47": [2.34, 3.79, 0.86], "O49": [8.83, 9.23, 10.65], "O50": [0.3, 4.79, 4.85], "O57": [5.81, 1.9, 9.46], "O63": [3.33, 2.97, 8.78], "O67": [8.7, 7.86, 5.19], "O70": [10.55, 9.21, 2.62], "O71": [8.97, 5.99, 3.82], "O72": [7.83, 9.83, 6.64], "Ti76": [3.1, 2.65, 10.51], "Ti78": [5.68, 0.46, 0.21], "Ti84": [2.05, 1.48, 3.79], "Ti90": [1.46, 8.93, 3.64], "Ti93": [5.19, 2.19, 4.77], "Ti97": [2.76, 2.28, 7.19], "Ti99": [9.51, -0.39, 0.86], "Ti102": [11.08, 2.26, 1.5], "Ti104": [6.91, 3.29, 1.94], "Ti105": [2.21, 5.56, 4.72], "Ti107": [7.2, 8.86, 0.92], "Ti108": [10.2, 2.31, 9.43], "Al109": [9.89, 4.37, 3.33]}}, {"charge": "+1", "unpaired_electrons": 2, "carriers": "some trapped elsewhere in the film", "lowest_of_the_charges_tried_at_fermi_levels": "above 3.51 eV", "formation_energy_in_r2scan_ev": -4.5, "correction_included_in_hse06_ev": 0.24, "bonds_of_the_added_Al": "O at 1.76, O at 1.76, O at 1.84, O at 1.91, O at 1.97 Å", "atoms_with_most_spin": [{"atom": "Ti73", "spin": 0.83, "from_the_added_atom_angstrom": 2.9, "bonds": "O at 1.99, O at 2.00, O at 2.07, O at 2.13, O at 2.13, O at 2.15 Å"}, {"atom": "Ti97", "spin": 0.48, "from_the_added_atom_angstrom": 5.5, "bonds": "O at 1.88, O at 1.92, O at 1.98, O at 2.02, O at 2.08, O at 2.10 Å"}, {"atom": "Ti88", "spin": 0.33, "from_the_added_atom_angstrom": 3.3, "bonds": "O at 1.85, O at 1.91, O at 1.94, O at 1.97, O at 2.07, O at 2.13 Å"}], "other_minima": [{"uncorrected_energy_over_this_in_hse06_ev": 0.46, "unpaired_electrons": 2}, {"uncorrected_energy_over_this_in_hse06_ev": 0.5, "unpaired_electrons": 0}], "unpaired_electrons_tried_in_either_method": [0, 2], "starts": {"HSE06": 3, "r²SCAN": 32}, "largest_force_ev_per_angstrom": 0.044, "relaxed_positions_of_atoms_that_moved_over_0.15_angstrom": {"O5": [6.71, 1.33, 1.36], "O6": [2.37, 3.9, 5.94], "O7": [2.27, 10.58, 4.5], "O13": [1.96, 11.82, 2.28], "O15": [5.09, 8.46, 5.9], "O17": [10.33, 3.63, 10.82], "O21": [10.05, 7.3, 7.01], "O24": [3.75, 6.54, 4.99], "O26": [4.68, 3.16, 0.48], "O31": [8.06, 10.22, 2.0], "O32": [8.46, 3.61, 2.66], "O34": [9.76, 1.13, 1.77], "O35": [2.16, 6.41, 6.72], "O36": [9.35, 0.84, 9.98], "O37": [1.3, 7.11, 3.69], "O38": [3.82, 0.8, 0.42], "O40": [3.43, 9.95, 10.13], "O44": [0.67, 9.03, 5.39], "O47": [2.32, 3.81, 0.86], "O49": [8.82, 9.24, 10.67], "O50": [0.31, 4.81, 4.82], "O51": [6.47, 6.21, 4.83], "O57": [5.79, 1.91, 9.46], "O63": [3.32, 3.03, 8.79], "O67": [8.75, 7.88, 5.15], "O70": [10.53, 9.22, 2.6], "O71": [8.96, 5.98, 3.82], "O72": [7.82, 9.8, 6.63], "Ti76": [3.09, 2.67, 10.49], "Ti78": [5.67, 0.47, 0.2], "Ti83": [4.44, 8.1, 1.6], "Ti84": [2.07, 1.47, 3.78], "Ti90": [1.44, 8.93, 3.62], "Ti93": [5.17, 2.2, 4.8], "Ti97": [2.65, 2.26, 7.21], "Ti99": [9.5, -0.39, 0.87], "Ti102": [11.08, 2.27, 1.49], "Ti104": [6.91, 3.28, 1.95], "Ti105": [2.27, 5.4, 4.76], "Ti107": [7.18, 8.87, 0.92], "Ti108": [10.17, 2.32, 9.44], "Al109": [9.89, 4.38, 3.33]}}]}